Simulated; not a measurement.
{"material": "amorphous Si₆₄N₁₈C₁₀H₈ at 2.535 g/cm³", "nominal_atomic_percent": {"C": 10.0, "H": 8.0, "N": 18.0, "Si": 64.0}, "how_its_cells_were_made": "Learned potentials (NEPs) cooled 6 melts of about 107 atoms (starting temperature 3400 to 3600 K) at 7.4 to 31 K/ps, at the stated density. Of several coolings of each, the amorphous one of lowest energy was annealed by the learned potential PET-MAD. The amorphous ones were 2 from NEP89 and 4 from the NEP fitted to PBEsol. VASP, in r²SCAN+rVV10 without spin, then relaxed each glass's atoms at 0 K. Springs hindered gas molecules from forming while it was hot. The density is an input. So fast a quench leaves far more dangling bonds than a real film has, and the composition may really crystallise or unmix.", "cell": "Number 2 of 6. One cell's values scatter about the glass's.", "atoms_in_the_cell": {"C": 11, "H": 8, "N": 20, "Si": 69}, "structure": {"method": "A learned potential's quench, last relaxed in r²SCAN+rVV10 by our DFT code.", "cubic_cell_side_angstrom": 11.56, "positions_angstrom": {"C": [[7.49, 7.5, 5.2], [8.8, 10.98, 1.4], [9.47, 2.3, 1.58], [6.54, 1.26, 2.05], [3.01, 8.0, 5.56], [2.24, 5.2, 11.56], [5.76, 10.29, 8.95], [6.81, 10.36, 3.81], [6.33, 8.94, 1.14], [11.06, 6.06, 1.18], [8.74, 1.07, 4.22]], "H": [[11.01, 0.26, 5.71], [3.27, 5.25, 7.19], [2.98, 6.93, 9.51], [4.55, 5.93, 5.06], [4.48, 0.41, 3.83], [4.19, 2.02, 4.91], [10.55, 7.95, 4.59], [8.02, 5.86, 9.15]], "N": [[11.03, 4.3, 10.85], [2.0, 7.76, 1.13], [3.03, 6.03, 3.03], [7.02, 6.32, 2.54], [1.16, 5.16, 8.87], [8.78, 8.53, 2.89], [5.03, 7.99, 3.55], [0.04, 0.21, 0.95], [9.13, 9.89, 5.41], [5.41, 9.46, 6.13], [10.79, 8.98, 0.62], [7.22, 0.14, 6.61], [9.12, 1.83, 8.28], [0.05, 1.46, 3.42], [3.17, 9.83, 7.91], [0.81, 2.98, 1.31], [7.7, 9.11, 7.73], [0.56, 7.43, 10.4], [11.05, 10.12, 3.16], [4.75, 6.5, 0.94]], "Si": [[3.81, 6.99, 4.31], [4.15, 2.4, 0.5], [10.31, 5.69, 2.86], [4.57, 3.35, 4.37], [3.18, 3.87, 10.54], [10.55, 7.31, 9.62], [11.24, 1.75, 1.73], [1.72, 0.9, 3.67], [6.6, 8.55, 9.02], [9.76, 3.44, 7.91], [7.19, 8.08, 11.22], [9.08, 3.77, 2.69], [9.97, 1.17, 9.76], [2.37, 2.67, 2.1], [3.04, 6.35, 1.29], [0.34, 7.64, 0.56], [10.53, 1.27, 4.72], [4.96, 4.92, 9.26], [6.79, 0.0, 9.86], [5.79, 3.01, 7.85], [7.48, 1.28, 7.99], [8.68, 2.47, 11.4], [1.79, 5.13, 7.25], [2.56, 4.45, 3.65], [5.54, 11.44, 2.94], [5.62, 2.94, 2.3], [8.38, 1.0, 2.34], [4.72, 10.1, 1.21], [10.59, 10.44, 1.53], [1.22, 2.81, 6.84], [7.69, 9.7, 2.23], [6.38, 3.9, 5.71], [1.66, 10.52, 7.27], [1.77, 6.27, 10.05], [1.42, 8.84, 5.5], [8.3, 6.98, 3.54], [8.51, 5.43, 7.8], [0.57, 4.54, 0.59], [0.55, 6.73, 6.07], [5.88, 6.04, 11.15], [0.66, 0.13, 9.3], [0.3, 5.03, 4.48], [10.18, 7.01, 7.34], [7.84, 4.67, 11.3], [4.05, 10.96, 8.94], [9.48, 8.83, 10.95], [0.06, 3.83, 9.31], [2.41, 9.42, 1.46], [3.69, 0.12, 11.28], [1.84, 2.21, 9.14], [3.83, 1.57, 7.81], [4.02, 8.63, 6.88], [7.12, 4.68, 1.94], [7.97, 11.2, 5.08], [1.39, 11.1, 11.54], [9.93, 9.17, 4.03], [8.63, 8.5, 6.41], [8.44, 2.9, 4.75], [5.74, 7.41, 2.08], [6.48, 10.27, 7.25], [2.32, 0.97, 6.0], [8.75, 11.02, 10.97], [10.66, 3.4, 5.74], [9.95, 5.64, 11.19], [6.46, 1.5, 0.11], [5.27, 6.89, 7.95], [6.11, 8.82, 4.66], [1.24, 10.11, 3.47], [6.81, 6.11, 6.3]]}}, "density": {"method": "It's an input.", "g_per_cm3": 2.53}, "pressure": {"method": "The static pressure at that density, in r²SCAN+rVV10 by our DFT code.", "known_error": "It was within 1.5 GPa of VASP's in 19 films. It depends on the quench, and isn't a prediction of a deposited film's stress.", "gpa": -1.0}, "thermal_conductivity": {"method": "Calculated by the harmonic theory of Allen and Feldman, in r²SCAN+rVV10 without spin, by our plane-wave PAW DFT code. That relaxed the cell's atoms again at its volume, to 0.003 eV/Å, and found its force constants by perturbation theory, at 500 eV and the k-point (¼, ¼, ¼). They were interpolated to 4×4×4 wavevectors. The long-ranged forces of the Born charges are left out in this cell, where the filled and empty levels at that k-point, which may be a defect's, lie within 0.5 eV, and the levels there are smeared by 0.05 eV. A mode's diffusivity sums its couplings to the others by the heat flux, and we gave that sum's delta function a Gaussian's standard deviation of 1.3 meV, which is four spacings of the lower half of the modes. The modes have Bose–Einstein statistics, and the structure is frozen at every temperature. Anharmonicity, the long free paths of sound waves, any electrons' heat and a film's interfaces are left out.", "known_error": "It failed its check, and can read far too low. For 17 films of silicon nitride, silicon and carbon at room temperature, it gave a median 0.7 of the measured value, and 0.4 to 1.0 for eight in ten. It told them apart no better than one constant does. Hydrogenated silicon came out at a third of the measured value, and a bulk diamond-like carbon at under a tenth. Three carbon films read 0.8 to 1.5 at room temperature, and 0.4 to 0.9 at 100 K.", "cautions": ["Some of these results are doubtful; see the notes after them."], "at_300_k_w_per_m_k": 0.832, "along_x_y_and_z_at_300_k_w_per_m_k": [0.815, 0.888, 0.793], "by_temperature_w_per_m_k": {"100 K": 0.421, "150 K": 0.601, "200 K": 0.713, "250 K": 0.785, "300 K": 0.832, "400 K": 0.887, "500 K": 0.916, "600 K": 0.933}, "notes_on_the_results": {"cautions": ["In this cell, halving or doubling the Gaussian changes the value at 100 K by 16%."]}}, "run_times": ["r²SCAN+rVV10 relaxation, perturbation theory and Allen–Feldman sums in our DFT code (108 atoms): 674 s on 16 vCPUs (AMD EPYC)."]}